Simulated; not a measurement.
{"formula": "C7H13Cl2N3OPt", "space_group": "P-1", "property": "spin–orbit splittings at the band edges", "method": {"name": "r²SCAN with spin–orbit coupling", "program": "dft", "known_error": "In our tests on 11 semiconductors with no atom heavier than tellurium, r²SCAN's split-off energies were typically 5% under the measured ones (in Carrier and Wei, arXiv:cond-mat/0403409), while its gaps are usually too narrow, and its spin splittings have had only one test against measurement (Sakano et al., arXiv:1205.3005)."}, "notes": ["The bands, and so the gap, were made self-consistent with spin–orbit coupling, with no atom moved.", "The crystal has an inversion, which with time reversal keeps every level twofold, so no band's spins are split.", "Coordinates of k are in the reciprocal axes of the conventional cell.", "The remaining notes are on the crystal's structure and ground state.", "In a crystal of molecules, the gap in r²SCAN+rVV10 was typically 35 to 45% narrower than by G₀W₀ in our tests.", "With spin–orbit coupling a gap in r²SCAN+rVV10 is usually too narrow, so it needn't be nearer the real one than the gap without."], "structure": {"cell": {"a": 6.95, "b": 8.585, "c": 9.776, "alpha": 73.16, "beta": 81.05, "gamma": 78.13}, "sites": [["N", "2i", 0.229, 0.2965, 0.2415], ["N", "2i", 0.2464, 0.0027, 0.2023], ["N", "2i", 0.2507, 0.816, 0.4673], ["H", "2i", 0.0068, 0.3321, 0.1067], ["H", "2i", 0.1066, 0.3992, 0.5998], ["H", "2i", 0.1091, 0.798, 0.5054], ["H", "2i", 0.1321, 0.3837, 0.2828], ["H", "2i", 0.1816, 0.5037, 0.6818], ["H", "2i", 0.2118, 0.1811, 0.8532], ["H", "2i", 0.2351, 0.3833, 0.0121], ["H", "2i", 0.2576, 0.617, 0.3753], ["H", "2i", 0.2792, 0.8845, 0.853], ["H", "2i", 0.3263, 0.6661, 0.0819], ["H", "2i", 0.3319, 0.7636, 0.5533], ["H", "2i", 0.367, 0.3295, 0.2259], ["H", "2i", 0.483, 0.6892, 0.3545], ["Pt", "2i", 0.2415, 0.0648, 0.3776], ["C", "2i", 0.168, 0.2946, 0.1019], ["C", "2i", 0.2186, 0.1247, 0.0806], ["C", "2i", 0.2319, 0.0843, 0.952], ["C", "2i", 0.2689, 0.9185, 0.9527], ["C", "2i", 0.2839, 0.8409, 0.207], ["C", "2i", 0.2937, 0.7954, 0.0809], ["C", "2i", 0.3233, 0.7281, 0.3525], ["O", "2i", 0.0728, 0.5006, 0.6302], ["Cl", "2i", 0.2372, 0.1406, 0.5874], ["Cl", "2i", 0.3638, 0.5835, 0.7893]], "relaxed_in": "r²SCAN+rVV10", "starting_structure": "a measured one from the Crystallography Open Database"}, "values": {"r²SCAN_gap_without_the_coupling_eV": 3.21, "r²SCAN_gap_with_the_coupling_eV": 2.94, "valence_top_at": "zone-boundary point k = (0, 0.5, 0.5)", "conduction_bottom_at": "zone-boundary point k = (0.5, 0, 0.5)", "valence_spin_splitting_meV": 0, "valence_spin_splitting_coefficient_α_eV_Å": 0, "conduction_spin_splitting_meV": 0, "conduction_spin_splitting_coefficient_α_eV_Å": 0}, "ground_state": {"method": "r²SCAN+rVV10", "program": "dft", "energy_above_hull_meV_per_atom": 158, "magnetic_order": "none"}, "notes_on_the_results": {"notes": ["Without the coupling, neither edge is a threefold level that lies clear of the other bands, so no split-off energy is given."]}, "run_times": {"this_property": ["r²SCAN single point, 2 runs (54 atoms): 6 s (24 k-points) and 12 s (80 k-points) on 16 vCPUs (AMD EPYC).", "r²SCAN single point with band energies, 2 runs (54 atoms, 24 k-points): 14 s (bands at 52 k-points) and 20 s (bands at 94 k-points) on 16 vCPUs (AMD EPYC).", "r²SCAN+SOC single point with band energies (54 atoms, 24 k-points, with a search for the band edges over many further k-points): 22 s on 16 vCPUs (AMD EPYC).", "Together these used 20 vCPU-minutes."]}}